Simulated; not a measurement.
{"formula": "Sc3Ru2Ir", "space_group": "P-3m1", "property": "electric field gradients and quadrupole couplings", "method": {"name": "r²SCAN", "program": "dft", "known_error": "In our tests on 74 crystals, 83 quadrupole couplings of various elements lay typically 10% from the measured ones, and within 25% four times in five, though small ones can be far off."}, "notes": ["Spin–orbit coupling is left out, which can move the gradients at and beside Ir. In our tests it moved some heavy elements' by next to nothing, and Bi's in Bi₂Se₃ by over half."], "caution": "Some of these results are doubtful; see the notes after them.", "structure": {"cell": {"a": 4.522, "c": 11.068}, "sites": [["Sc", "2c", 0, 0, 0.2479], ["Sc", "2d", "1/3", "2/3", 0.0816], ["Sc", "2d", "1/3", "2/3", 0.5837], ["Ru", "1a", 0, 0, 0], ["Ru", "1b", 0, 0, 0.5], ["Ru", "2d", "1/3", "2/3", 0.8322], ["Ir", "2d", "1/3", "2/3", 0.3339]], "relaxed_in": "r²SCAN", "starting_structure": "a guess, made by putting other elements into another crystal's structure, and relaxing or resizing it with learned potentials"}, "values": {"sites": null}, "ground_state": {"method": "r²SCAN", "program": "dft", "energy_above_hull_meV_per_atom": 0, "magnetic_order": "none"}, "notes_on_the_results": {"notes": ["The gradients are for atoms at rest. Vzz is the tensor's principal value of largest size, in 10²¹ V/m², and η its asymmetry. C_Q is the size of eQVzz/h, for ¹⁹¹Ir, which has spin 3/2 and Q = +816 mb (Stone, IAEA, INDC(NDS)-0833, 2021). A site's number counts its element's sites in the structure's order. None is given as a value, since a gradient at Ir didn't settle.", "The gradient at Ir didn't settle, since its Vzz of about −0.18 changes by 0.23 on a coarser mesh of k-points.", "Vzz at other sites: Sc1 +0.26, Sc2 −0.22, Sc3 −0.06, Ru1 +0.34, Ru2 −0.45, Ru3 +0.23. Vzz at Sc3, Ru2 and Ru3 is unsure, since it changes much with the k-points.", "At another element's site that isn't called unsure, a coarser mesh of k-points may change the gradient by up to a quarter, or by 0.04 × 10²¹ V/m² where it is small.", "The remaining notes are on the crystal's structure and ground state.", "Learned potentials relaxed some other structures of this formula and put them higher, and DFT didn't calculate them, so one may still be lower."]}, "run_times": {"this_property": ["r²SCAN single point with electric field gradients (12 atoms, 1,125 k-points, 800 eV cutoff): 39 s on 16 vCPUs (AMD EPYC).", "r²SCAN single point with electric field gradients (12 atoms, 605 k-points, 800 eV cutoff): 70 s on 4 vCPUs (AMD EPYC).", "Together these used 15 vCPU-minutes."]}}